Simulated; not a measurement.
{"series": "The ions of FeBrₙ, in the gas", "what_changes": "the number of Br ligands, n", "about": "These values are gathered from the members' own records, and the series may have further members that aren't given here. A pair of members is compared in the methods that have both. The methods disagree on it if two put it in opposite orders, each by more than any stated margin, and it's otherwise too close to tell if one is within that margin. Signs are counted likewise. A percentage is null where the mean size is within the margin. Agreement between methods doesn't show that they're right.", "quantities": [{"quantity": "the vertical ionisation energy, in eV", "methods_and_checks": ["Single points in PySCF, in a triple-zeta basis with diffuse functions (quadruple zeta for CCSD(T)), on ωB97X-D3(BJ) structures, with a shared spin–orbit shift and, unless the value is vertical, zero-point energy. A member may never have been made. The check that follows covers only the members that are marked as within it. On 24 measured vertical ionisation energies of transition metals' compounds (d⁰ and d¹⁰ halides and oxides, metallocenes and two carbonyls), ωB97M-V is off by a mean of 0.22 eV (2.3%), which passes the limit of 5% that was set beforehand, as do its trends."], "members": [{"member": "FeBr", "note": "The methods disagree on the spin of FeBr: the quartet is lower in ωB97M-V, by up to 0.17 eV. The relaxed FeBr is taken as the sextet in every method.", "ωB97M-V": 7.85, "PBE0-D3(BJ)": 7.97, "r²SCAN-D4": 7.98, "B2GP-PLYP-D3(BJ)": 7.99, "CCSD(T)": 8.04}, {"member": "FeBr2", "ωB97M-V": 10.2, "PBE0-D3(BJ)": 9.76, "r²SCAN-D4": 9.32, "B2GP-PLYP-D3(BJ)": 9.99, "CCSD(T)": 9.87}], "agreement": {"margin": 0.05, "all methods": {"on_each_member's_sign": {"agree": 2, "disagree": 0}, "on_each_pair's_order": {"agree": 1, "disagree": 0}}, "PBE0-D3(BJ) against ωB97M-V": {"on_each_member's_sign": {"agree": 2, "disagree": 0}, "on_each_pair's_order": {"agree": 1, "disagree": 0}, "mean_difference": -0.16, "mean_absolute_difference_as_percent_of_the_mean_size": 3.1, "mean_absolute_difference_in_changes_between_members_as_percent_of_their_mean_size": 23.8}, "r²SCAN-D4 against ωB97M-V": {"on_each_member's_sign": {"agree": 2, "disagree": 0}, "on_each_pair's_order": {"agree": 1, "disagree": 0}, "mean_difference": -0.375, "mean_absolute_difference_as_percent_of_the_mean_size": 5.6, "mean_absolute_difference_in_changes_between_members_as_percent_of_their_mean_size": 43.0}, "B2GP-PLYP-D3(BJ) against ωB97M-V": {"on_each_member's_sign": {"agree": 2, "disagree": 0}, "on_each_pair's_order": {"agree": 1, "disagree": 0}, "mean_difference": -0.035, "mean_absolute_difference_as_percent_of_the_mean_size": 1.9, "mean_absolute_difference_in_changes_between_members_as_percent_of_their_mean_size": 14.9}, "CCSD(T) against ωB97M-V": {"on_each_member's_sign": {"agree": 2, "disagree": 0}, "on_each_pair's_order": {"agree": 1, "disagree": 0}, "mean_difference": -0.07, "mean_absolute_difference_as_percent_of_the_mean_size": 2.9, "mean_absolute_difference_in_changes_between_members_as_percent_of_their_mean_size": 22.1}}}, {"quantity": "the adiabatic ionisation energy, in eV", "methods_and_checks": ["Single points in PySCF, in a triple-zeta basis with diffuse functions (quadruple zeta for CCSD(T)), on ωB97X-D3(BJ) structures, with a shared spin–orbit shift and, unless the value is vertical, zero-point energy. A member may never have been made. Each ion has the lowest form that any start reached. Other isomers weren't searched for, and may lie lower. The check that follows covers only the members that are marked as within it. On 23 measured adiabatic ionisation energies of transition metals' compounds (small oxides, carbonyls, Cp compounds and three monofluorides), ωB97M-V is off by a mean of 0.22 eV (2.9%), which passes the limit of 5% that was set beforehand, as do its trends."], "members": [{"member": "FeBr", "note": "The methods disagree on the spin of FeBr: the quartet is lower in ωB97M-V, by up to 0.17 eV. The relaxed FeBr is taken as the sextet in every method.", "ωB97M-V": 7.71, "PBE0-D3(BJ)": 7.83, "r²SCAN-D4": 7.83, "B2GP-PLYP-D3(BJ)": 7.87, "CCSD(T)": 7.9}, {"member": "FeBr2", "ωB97M-V": 10.03, "PBE0-D3(BJ)": 9.67, "r²SCAN-D4": 9.2, "B2GP-PLYP-D3(BJ)": 9.84, "CCSD(T)": 9.73}], "agreement": {"margin": 0.05, "all methods": {"on_each_member's_sign": {"agree": 2, "disagree": 0}, "on_each_pair's_order": {"agree": 1, "disagree": 0}}, "PBE0-D3(BJ) against ωB97M-V": {"on_each_member's_sign": {"agree": 2, "disagree": 0}, "on_each_pair's_order": {"agree": 1, "disagree": 0}, "mean_difference": -0.12, "mean_absolute_difference_as_percent_of_the_mean_size": 2.7, "mean_absolute_difference_in_changes_between_members_as_percent_of_their_mean_size": 20.7}, "r²SCAN-D4 against ωB97M-V": {"on_each_member's_sign": {"agree": 2, "disagree": 0}, "on_each_pair's_order": {"agree": 1, "disagree": 0}, "mean_difference": -0.355, "mean_absolute_difference_as_percent_of_the_mean_size": 5.4, "mean_absolute_difference_in_changes_between_members_as_percent_of_their_mean_size": 40.9}, "B2GP-PLYP-D3(BJ) against ωB97M-V": {"on_each_member's_sign": {"agree": 2, "disagree": 0}, "on_each_pair's_order": {"agree": 1, "disagree": 0}, "mean_difference": -0.015, "mean_absolute_difference_as_percent_of_the_mean_size": 2.0, "mean_absolute_difference_in_changes_between_members_as_percent_of_their_mean_size": 15.1}, "CCSD(T) against ωB97M-V": {"on_each_member's_sign": {"agree": 2, "disagree": 0}, "on_each_pair's_order": {"agree": 1, "disagree": 0}, "mean_difference": -0.055, "mean_absolute_difference_as_percent_of_the_mean_size": 2.8, "mean_absolute_difference_in_changes_between_members_as_percent_of_their_mean_size": 21.1}}}, {"quantity": "the adiabatic electron affinity, in eV", "methods_and_checks": ["Single points in PySCF, in a triple-zeta basis with diffuse functions (quadruple zeta for CCSD(T)), on ωB97X-D3(BJ) structures, with a shared spin–orbit shift and, unless the value is vertical, zero-point energy. A member may never have been made. Each ion has the lowest form that any start reached. Other isomers weren't searched for, and may lie lower. The check that follows covers only the members that are marked as within it. On 36 measured adiabatic electron affinities of transition metals' compounds (mostly oxides and carbonyls, with only two halides), ωB97M-V is off by a mean of 0.20 eV (9.8%), which passes the limit of 12% that was set beforehand, as do its trends."], "members": [{"member": "FeBr", "note": "The methods disagree on the spin of FeBr: the quartet is lower in ωB97M-V, by up to 0.17 eV. The relaxed FeBr is taken as the sextet in every method.", "ωB97M-V": 1.82, "PBE0-D3(BJ)": 1.59, "r²SCAN-D4": 1.73, "B2GP-PLYP-D3(BJ)": 1.56, "CCSD(T)": 1.71}, {"member": "FeBr2", "note": "In the reference determinant of B2GP-PLYP-D3(BJ), FeBr2⁻ is a mixture of spins (⟨S²⟩ is 4.11, against 3.75 for a pure quartet), which makes B2GP-PLYP-D3(BJ) less sure.", "ωB97M-V": 2.27, "PBE0-D3(BJ)": 2.04, "r²SCAN-D4": 2.18, "B2GP-PLYP-D3(BJ)": 2.12, "CCSD(T)": 2.1}], "agreement": {"margin": 0.05, "all methods": {"on_each_member's_sign": {"agree": 2, "disagree": 0}, "on_each_pair's_order": {"agree": 1, "disagree": 0}}, "PBE0-D3(BJ) against ωB97M-V": {"on_each_member's_sign": {"agree": 2, "disagree": 0}, "on_each_pair's_order": {"agree": 1, "disagree": 0}, "mean_difference": -0.23, "mean_absolute_difference_as_percent_of_the_mean_size": 11.2, "mean_absolute_difference_in_changes_between_members_as_percent_of_their_mean_size": 0.0}, "r²SCAN-D4 against ωB97M-V": {"on_each_member's_sign": {"agree": 2, "disagree": 0}, "on_each_pair's_order": {"agree": 1, "disagree": 0}, "mean_difference": -0.09, "mean_absolute_difference_as_percent_of_the_mean_size": 4.4, "mean_absolute_difference_in_changes_between_members_as_percent_of_their_mean_size": 0.0}, "B2GP-PLYP-D3(BJ) against ωB97M-V": {"on_each_member's_sign": {"agree": 2, "disagree": 0}, "on_each_pair's_order": {"agree": 1, "disagree": 0}, "mean_difference": -0.205, "mean_absolute_difference_as_percent_of_the_mean_size": 10.0, "mean_absolute_difference_in_changes_between_members_as_percent_of_their_mean_size": 24.4}, "CCSD(T) against ωB97M-V": {"on_each_member's_sign": {"agree": 2, "disagree": 0}, "on_each_pair's_order": {"agree": 1, "disagree": 0}, "mean_difference": -0.14, "mean_absolute_difference_as_percent_of_the_mean_size": 6.8, "mean_absolute_difference_in_changes_between_members_as_percent_of_their_mean_size": 13.3}}}, {"quantity": "the peak of the total cross section for ionisation by electrons, in Å²", "methods_and_checks": ["The binary-encounter-Bethe (BEB) model, on PySCF's Hartree–Fock orbitals with its threshold moved to DFT's ionisation energy, or on G₀W₀'s levels from ωB97X-D3(BJ). Both have core potentials beyond Ne. On 1 measured peak cross section of a transition metal's compound, BEB on Hartree–Fock's levels is off by 0.30 Å² (2.0%), but that is too few to judge."], "members": [{"member": "FeBr", "note": "The methods disagree on the spin of FeBr: the quartet is lower in ωB97M-V, by up to 0.17 eV. The relaxed FeBr is taken as the sextet in every method.", "BEB on Hartree–Fock's levels": 8.0, "BEB on G₀W₀'s levels": 8.47}, {"member": "FeBr2", "BEB on Hartree–Fock's levels": 10.9, "BEB on G₀W₀'s levels": 11.8}], "agreement": {"BEB on G₀W₀'s levels against BEB on Hartree–Fock's levels": {"on_each_member's_sign": {"agree": 2, "disagree": 0}, "on_each_pair's_order": {"agree": 1, "disagree": 0}, "mean_difference": 0.685, "mean_absolute_difference_as_percent_of_the_mean_size": 7.2, "mean_absolute_difference_in_changes_between_members_as_percent_of_their_mean_size": 14.8}}}, {"quantity": "the mean static electronic polarisability, in Å³", "methods_and_checks": ["ωB97M-V without its VV10 term, in PySCF, with all electrons in x2c-TZVPPall and diffuse functions. The polarisability is the electronic part alone, from the dipole in small static fields. The check that follows covers only the members that are marked as within it. On 16 measured polarisabilities (of hydrides, halides, three metallocenes and OsO4), ωB97M-V is off by a mean of 0.31 Å³ (3.6%), which passes the limit of 6% that was set beforehand, as do its trends."], "members": [{"member": "FeBr", "note": "The methods disagree on the spin of FeBr: the quartet is lower in ωB97M-V, by up to 0.17 eV. The relaxed FeBr is taken as the sextet in every method.", "ωB97M-V": 9.69}, {"member": "FeBr2", "ωB97M-V": 10.6}]}]}